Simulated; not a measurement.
{"formula": "Bi5S8", "space_group": "F-43m", "property": "plasma frequency and Fermi velocity", "method": {"name": "r²SCAN+rVV10", "program": "The DFT code and BoltzTraP2 26.3.1", "known_error": "In our tests on 28 metals, its plasma frequencies missed the measured ones by 13% in the median and were mostly too high, most of all in the magnets Fe and FeSn, at 1.7 and 2.6 times the measured."}, "notes": ["BoltzTraP2 interpolated the bands from 72 irreducible k-points. The sums over the Fermi surface are at 300 K, without spin–orbit coupling. The plasma frequency is Drude's, unscreened. All electrons are taken to have one mean free path λ, which isn't calculated. Correlations that make electrons heavier are left out.", "These are the figures of the magnetic order that is given, and can change much with that order."], "caution": "Some of these results are doubtful; see the notes after them.", "values": {"plasma_frequency_eV": 0.57, "rms_fermi_velocity_1e5_m_per_s": 1.25, "resistivity_times_mean_free_path_1e-16_ohm_m2": 250, "spin_polarisation_of_current_percent": -63}, "structure": {"cell": {"a": 11.56}, "sites": [["Bi", "4a", 0, 0, 0], ["Bi", "16e", 0.3828, 0.3828, 0.3828], ["S", "16e", 0.1293, 0.1293, 0.1293], ["S", "16e", 0.6178, 0.6178, 0.6178]], "relaxed_in": "r²SCAN+rVV10", "starting_structure": "a calculated one from the Alexandria database"}, "ground_state": {"method": "r²SCAN+rVV10", "program": "dft", "energy_above_hull_meV_per_atom": 138, "magnetic_order": "ferromagnetic", "kind_of_order_is_decided_in_this_method": false}, "notes_on_the_results": {"notes": ["The mean plasma frequency is 0.25 eV for the majority spin and 0.52 eV for the minority spin, which add in squares. In these sums the two spins have 0.19 and 0.05 states per eV and atom, with root-mean-square velocities of 0.60 and 2.54 × 10⁵ m/s. With one relaxation time, the current's spin polarisation is 63%, in favour of the minority spin.", "In this method it has few carriers, whose number rests on a slight overlap of the bands, so these figures are only rough.", "The remaining notes are on the crystal's structure and ground state.", "The magnetic order is undecided, since no order with opposed spins was tried. DFT often gives a metal weak moments that the real one lacks, so this one's may not be real."]}, "run_times": {"this_property": ["r²SCAN+rVV10 single point with band energies, 5 runs (13 atoms, 6×6×6 k-mesh, spin-polarised): from 14 s (bands at 16 k-points) to 67 s (bands at 320 k-points) on 16 vCPUs (AMD EPYC), summing to 3.2 min.", "BoltzTraP2, band interpolation and Boltzmann transport, 3 runs (13 atoms): from 3 s (6 bands, 16 irreducible k-points) to 3 s (7 bands, 72 irreducible k-points) on 4 vCPUs (AMD EPYC), summing to 9 s.", "Together these used 52 vCPU-minutes."]}}